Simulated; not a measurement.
{"material": "amorphous Sb₅₈Te₄₂", "nominal_atomic_percent": {"Sb": 58.0, "Te": 42.0}, "how_its_cells_were_made": "A learned potential (a NEP) cooled 6 melts of about 100 atoms (starting temperature 1200 K) at 2.1 to 6.3 K/ps, under 0.3 GPa, and another, PET-MAD, annealed them. VASP, in r²SCAN+rVV10 without spin, then relaxed each glass's atoms and volume at 0 K. The melts were cooled under a load, which was chosen to bring six trial glasses near their measured densities. So fast a quench leaves more disorder than a real glass has, and the composition may really crystallise or unmix.", "cell": "Number 2 of 6. One cell's values scatter about the glass's.", "atoms_in_the_cell": {"Sb": 58, "Te": 42}, "structure": {"method": "A learned potential's quench, last relaxed in r²SCAN+rVV10 by our DFT code.", "cubic_cell_side_angstrom": 15.059, "positions_angstrom": {"Sb": [[0.67, 4.3, 0.26], [6.47, 9.52, 13.98], [3.28, 3.64, 9.57], [14.64, 1.74, 10.51], [9.01, 12.83, 13.59], [8.56, 6.2, 4.42], [12.88, 7.98, 14.21], [2.14, 11.12, 13.39], [8.29, 11.94, 10.28], [2.68, 13.23, 3.75], [11.33, 3.77, 9.19], [0.04, 12.27, 15.06], [10.13, 3.77, 4.32], [12.51, 7.78, 3.14], [1.44, 5.98, 12.15], [4.22, 6.33, 12.94], [8.33, 6.42, 11.56], [3.91, 6.66, 1.03], [6.08, 12.39, 13.48], [5.4, 1.68, 8.79], [8.79, 14.8, 9.84], [8.32, 0.31, 2.83], [10.68, 13.58, 6.6], [13.36, 1.9, 6.12], [13.79, 4.49, 10.58], [0.44, 12.9, 9.52], [9.37, 12.96, 1.68], [9.88, 4.88, 13.44], [11.78, 13.98, 0.54], [5.45, 12.41, 10.65], [5.66, 3.12, 5.87], [13.82, 8.91, 7.17], [14.75, 6.06, 3.82], [7.0, 9.15, 3.07], [7.67, 8.95, 6.01], [7.42, 3.95, 14.64], [2.28, 6.4, 9.42], [12.88, 7.84, 11.26], [2.92, 1.02, 14.64], [6.39, 4.6, 3.35], [2.29, 11.73, 6.6], [8.35, 0.6, 13.83], [6.17, 0.12, 11.14], [6.86, 13.35, 4.44], [1.49, 2.28, 7.7], [5.04, 9.05, 7.25], [10.05, 7.55, 14.9], [12.89, 1.59, 12.99], [13.37, 14.26, 2.95], [1.09, 7.57, 5.92], [13.62, 11.92, 11.6], [4.71, 8.93, 11.75], [5.54, 3.76, 12.44], [14.51, 3.13, 2.55], [11.35, 0.52, 4.56], [8.17, 5.9, 7.27], [1.99, 1.98, 3.39], [12.96, 11.39, 3.45]], "Te": [[9.87, 11.91, 4.38], [0.81, 7.02, 1.43], [9.67, 9.48, 2.0], [10.61, 1.5, 0.42], [12.27, 4.54, 6.04], [10.55, 6.71, 9.77], [1.91, 2.97, 12.03], [7.4, 3.84, 10.35], [2.69, 3.84, 5.49], [3.23, 0.07, 8.07], [6.88, 6.52, 0.62], [0.61, 10.94, 2.42], [10.41, 2.51, 11.66], [2.98, 13.49, 0.87], [9.16, 9.26, 12.76], [11.45, 8.06, 5.73], [8.6, 3.04, 6.96], [2.68, 9.58, 4.77], [6.59, 8.65, 9.68], [6.39, 0.26, 0.8], [5.84, 11.62, 2.39], [3.74, 9.46, 0.54], [1.99, 13.61, 11.75], [0.16, 1.13, 0.36], [4.72, 0.18, 4.16], [5.38, 5.55, 7.37], [0.58, 9.15, 12.06], [9.12, 10.84, 7.74], [3.78, 3.22, 1.12], [11.67, 14.03, 11.57], [11.39, 5.42, 2.05], [12.34, 0.9, 8.59], [8.1, 14.82, 7.04], [11.9, 10.24, 10.17], [0.77, 14.91, 5.04], [13.23, 4.43, 13.88], [15.03, 5.45, 8.13], [4.48, 6.59, 3.9], [13.76, 11.61, 6.19], [12.59, 10.77, 14.64], [1.56, 10.31, 8.97], [5.08, 11.89, 7.09]]}}, "density": {"method": "The volume that VASP's r²SCAN+rVV10 gave after the learned potential's quench.", "known_error": "It was about 4% under the measured density in 32 chalcogenide glasses and films.", "g_per_cm3": 6.04}, "thermal_conductivity": {"method": "Calculated by the harmonic theory of Allen and Feldman, in r²SCAN+rVV10 without spin, by our plane-wave PAW DFT code. That relaxed the cell's atoms again at its volume, to 0.003 eV/Å, and found its force constants by perturbation theory, at 300 eV and Γ. They were interpolated to 4×4×4 wavevectors. The long-ranged forces of the Born charges are left out in this cell, where the filled and empty levels at that k-point, which may be a defect's, lie within 0.5 eV, and the levels there are smeared by 0.05 eV. A mode's diffusivity sums its couplings to the others by the heat flux, and we gave that sum's delta function a Gaussian's standard deviation of 0.26 meV, which is four spacings of the lower half of the modes. The modes have Bose–Einstein statistics, and the structure is frozen at every temperature. Anharmonicity, the long free paths of sound waves, any electrons' heat and a film's interfaces are left out.", "known_error": "It usually reads low, and it failed its check on changes. For about 35 chalcogenide glasses and films at room temperature, it gave a median of about 0.75 of the measured value, and 0.6 to 1.15 for eight in ten. Most bulk selenides read about 0.7, as did Ge₂Sb₂Te₅, the best-measured film, while one laboratory's films and two Te-rich glasses mostly read high. It followed the changes among bulk Ge–Ga–Se glasses, but among like tellurides it did worse than assuming none. Other temperatures are unchecked, and many such glasses soften or crystallise below 600 K.", "cautions": ["Some of these results are doubtful; see the notes after them."], "at_300_k_w_per_m_k": 0.17, "along_x_y_and_z_at_300_k_w_per_m_k": [0.164, 0.17, 0.175], "by_temperature_w_per_m_k": {"100 K": 0.159, "150 K": 0.166, "200 K": 0.168, "250 K": 0.169, "300 K": 0.17, "400 K": 0.17, "500 K": 0.171, "600 K": 0.171}, "notes_on_the_results": {"cautions": ["In this cell, some interpolated modes away from Γ are imaginary, and are left out."]}}, "notes_on_the_results": {"remarks": ["6 of the 6 melts showed Bragg peaks at first, and ended amorphous only when cooled again, faster."]}, "run_times": ["r²SCAN+rVV10 relaxation, perturbation theory and Allen–Feldman sums in our DFT code (100 atoms): 2,791 s on 16 vCPUs (AMD EPYC)."]}